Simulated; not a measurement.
{"formula": "RuZn5", "space_group": "Immm", "property": "optical response and colour of a metal", "method": {"name": "r²SCAN", "program": "dft", "known_error": "In our tests on 21 metals, its reflectance near 633 nm missed the measured one by 4 percentage points in the median, but by 19 to 28 in copper, TiN and AuAl₂, and in an earlier test by 38 in VN."}, "notes": ["The spectrum is that of independent particles, without local fields or spin–orbit coupling. The free electrons' damping isn't calculated, but taken as 0.1 eV. The transitions between bands are smeared by 0.1 eV, and their lifetimes, which would smooth peaks and dips, are left out.", "A reflectance is a flat surface's at normal incidence, and the colour is that of its mirror reflection in daylight. They and ε are means over polarisations. The film is free-standing and has that mean ε, and the sunlight is AM1.5G. The sphere is far smaller than the wavelength, and a value for a range is a mean over photon energy. The dip is the lowest clear local minimum from 390 to 750 nm, and its place is only rough.", "The lowest plasmon is taken as the first energy at which ε₁ rises through zero with an ε₂ under 2, or under 5 if that zero is sharp. The strongest peak of energy loss can lie far higher. Over 8 eV ε₁ often grazes zero, so the plasmon can be many eV wide, and another zero could have counted. Its energy hasn't been tested against measurement."], "structure": {"cell": {"a": 4.145, "b": 5.245, "c": 7.488}, "sites": [["Ru", "2a", 0, 0, 0], ["Zn", "2d", 0.5, 0, 0.5], ["Zn", "8l", 0, 0.2534, 0.3355]], "relaxed_in": "r²SCAN", "starting_structure": "a calculated one from the Alexandria database"}, "values": {"unscreened_plasma_energy_of_free_electrons_eV": 4.33, "least_unscreened_plasma_energy_over_polarisations_eV": 2.84, "polarisation_of_plasmon_and_onset": "along a", "lowest_plasmon_eV": 14.09, "interband_onset_eV": null, "reflectance_percent": {"450 nm": 46, "550 nm": 42, "633 nm": 43, "650 nm": 44}, "permittivity_at_633_nm": {"ε1": 6.0, "ε2": 14}, "dip_in_reflectance": {"wavelength_nm": 570, "reflectance_percent": 41}, "interband_ε2": {"0.5 eV": 19, "0.75 eV": 18, "1 eV": 15, "1.25 eV": 15, "1.5 eV": 22, "2 eV": 13, "3 eV": 21, "5 eV": 14}, "colour_CIELAB": {"L*": 71, "a*": 2, "b*": -5, "C*": 5}, "sunlight_absorbed_by_an_opaque_piece_percent": 51, "daylight_through_a_10_nm_film_percent": 31, "width_of_hyperbolic_range_eV": 0.0, "absorption_of_a_small_sphere_in_water_um2_per_um3": {"400 to 700 nm": 9.6, "700 to 1350 nm": 5.9}, "mean_interband_ε2_from_800_to_2500_nm": 17}, "ground_state": {"method": "r²SCAN", "program": "dft", "energy_above_hull_meV_per_atom": 28, "magnetic_order": "none"}, "notes_on_the_results": {"notes": ["The free electrons' plasma energy is 4.33 eV (5.3 along a, 4.4 along b and 2.8 along c). The plasmon is given for light polarised along a, where the crystal conducts best. That polarisation's ε₁ first rises through zero at 1.09 eV, but with an ε₂ of 15 that is too damped to count as a plasmon. The lowest zero that is sharp, or has little loss, is the plasmon at 14.09 eV.", "Up to 8 eV, the mean ε₂ of the transitions between bands has local peaks of 22 at 1.5 eV and 21 at 3.8 eV. For light polarised along a, the ε₂ of the transitions between bands is already over 1 at 0.3 eV, the lowest energy that is looked at, so no onset is given. A clear window, in which it stays under 1 just above the plasmon, is looked for only where the plasmon lies under 5 eV.", "At 633 nm, by axis, ε is 0.77 + 17i along a, 8.2 + 9.1i along b and 9.1 + 17i along c. Depending on the polarisation, it reflects 50% along a, 35% along b and 46% along c, a contrast of 15 points.", "Between 0.5 and 5 eV, a small sphere of it in water absorbs with its most prominent peak at 1.06 eV, where its cross-section for each volume is 6.3 μm² per μm³ and ε is 2.1 + 13i for the polarisation that absorbs most. By 5 eV that cross-section has risen further, to 38. The sphere's plasmon needs ε₁ near −3.5 and a small ε₂.", "From 0.45 eV to 1.09 eV, ε₁ is negative for one polarisation and positive for another, and that is the widest of several such stretches. But to count as hyperbolic it has to be larger in size than ε₂ in both, and no such range is 0.05 eV wide. Within that stretch it comes nearest at 1.00 eV, where ε is −6.6 + 16i along a, 0.12 + 13i along b and 8.3 + 21i along c."]}, "run_times": {"this_property": ["r²SCAN single point with independent-particle optics (6 atoms, 756 k-points, 378-point k-mesh for the optics, 70 bands, k·p interpolation between the k-points): 54 s on 4 vCPUs (AMD EPYC)."]}}